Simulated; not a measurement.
{"formula": "Tl3(SO4)F", "space_group": "P-43m", "property": "band gap", "method": {"name": "HSE06, without phonons or spin–orbit coupling, but for the values that name the coupling", "program": "dft", "known_error": "In our tests on ten halides of Tl or Pb, HSE06 without spin–orbit coupling missed the measured gap by 0.3 eV on average, either way."}, "notes": ["The change that spin–orbit coupling makes to the gap is from HSE06 made self-consistent with it.", "In our tests on five halides of Tl or Pb, HSE06's gap with the coupling was 0.4 to 1.0 eV narrower than the measured one."], "structure": {"cell": {"a": 5.583}, "sites": [["Tl", "3c", 0, 0.5, 0.5], ["S", "1a", 0, 0, 0], ["O", "4e", 0.1538, 0.1538, 0.1538], ["F", "1b", 0.5, 0.5, 0.5]], "relaxed_in": "r²SCAN", "starting_structure": "a calculated one, made by putting other elements into a structure from the Materials Project or the Crystallography Open Database and relaxing it with the learned potential PET-OMat"}, "values": {"band_gap_eV": 3.43, "gap_type": "indirect", "valence_top_at": "X", "conduction_bottom_at": "R", "least_direct_gap_eV": 4.27, "least_direct_gap_at": "M", "band_gap_with_spin_orbit_eV": 3.27, "least_direct_gap_with_spin_orbit_eV": 4.06}, "ground_state": {"method": "r²SCAN", "program": "dft", "energy_above_hull_meV_per_atom": 34, "band_gap_eV": 2.72, "band_gap_with_spin_orbit_eV": 2.56, "magnetic_order": "none"}, "run_times": {"this_property": ["HSE06 single point with band energies, 2 runs (9 atoms, bands at 3 k-points): 10 s (3×3×3 k-mesh) and 19 s (54 k-points) on 16 vCPUs (Intel Xeon).", "HSE06+SOC single point with band energies (9 atoms, 3×3×3 k-mesh, bands at 3 k-points): 65 s on 16 vCPUs (Intel Xeon).", "Together these used 25 vCPU-minutes."]}}